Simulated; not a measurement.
{"conductor": "Cu (fcc)", "grain_boundary": "asymmetric 52.2° boundary (3 -4 0)/(2 -11 10) (Σ75)", "guest": "C", "series": ["One C atom in each repeat of the asymmetric 52.2° boundary (3 -4 0)/(2 -11 10) (Σ75) of Cu (fcc)"], "method_of_the_energies": "Plane-wave PAW DFT in our DFT code, at 0 K, without vibrations or spin–orbit coupling. The periodic cell has 251 atoms, and two boundaries about 15 Å apart, which an inversion makes alike. r²SCAN relaxed its atoms (to 0.015 eV/Å, on a coarser mesh, and without the program's test for saddles) and its third vector. The energies are single points on a mesh of 20 k-points in the whole zone, in a single layer along the normal, with a Gaussian smearing of 0.15 eV extrapolated to none, and with the search for lower electronic states on. Those in PBEsol and RPBE are on r²SCAN's structures, scaled evenly to each method's own bulk volume. The plane waves fade out smoothly around 540 eV in r²SCAN, 510 eV in PBEsol and 510 eV in RPBE. The segregation energy is the cost of moving the guest to the boundary from the perfect crystal, so a negative one favours the boundary. In the perfect crystal the guest has the lowest of 2 forms that r²SCAN relaxed, in holes that a learned potential proposed or in an atom's place. That cell is fixed, and has 144 sites and 78 k-points. Any of the host's atoms that are gained or lost count at the bulk's energy. The clean boundary has the same cutoffs and k-points.", "method_of_the_resistance": "Landauer transmission at zero bias between two semi-infinite perfect crystals, from plane-wave PAW DFT in our DFT code, in r²SCAN, PBEsol and LAK (the meta-GGA of Lebeda, Aschebrock and Kümmel), all on one structure. The junction's potential comes from a slab of 379 atoms, with about 15 Å or more of each crystal, k-points that span 38 Å or more, a Gaussian smearing of 0.1 eV and no search for lower electronic states. Each crystal's potential comes from a bulk run of its own. The plane waves fade out smoothly around 540 eV in r²SCAN, 510 eV in PBEsol and 570 eV in LAK. The conductance per area, G, is averaged over the electrons' energies at 300 K, with the atoms at rest, and is summed over 62 inequivalent k-points in r²SCAN, on a fixed mesh of 12×10. With G₁ and G₂ the perfect crystals' ballistic conductances, the specific resistance is 1/G − (1/G₁ + 1/G₂)/2, a formula that takes the arriving electrons' directions to be randomised. 1 fΩ m² is 10⁻¹⁵ Ω m². The junction is one boundary of the periodic cell, cut midway to the next on each side, and not relaxed again. The program's second, refined self-consistent run was left out.", "structure_found_by": "The clean boundary is the lowest that r²SCAN relaxed after a search on learned potentials. The learned potential PET-MAD relaxed one C atom in each of 176 of the boundary's holes, which gave 70 unlike sites that lie within 4 Å of its plane and beside a disturbed atom. This series takes that potential's three lowest, and others spread evenly over its ranks. This one was number 1 from the lowest, and r²SCAN relaxed it, with no annealing. The guests repeat with the cell.", "tests": "For three lone O and C atoms at such boundaries in Ru and Cu, finer meshes at the boundary changed the segregation energy by at most 0.025 eV (2.5%). A finer sum over k-points, with 15 Å of each crystal in place of 11, changed the added resistance by at most 3% of itself. Thicker grains weren't tested with a guest. Without one, grains about 1.7 times as thick changed the resistance by 7% in MoSi2, by 4% in Cu and by under 2% in seven other conductors. On 15 ordered grain boundaries in 11 conductors, 25 Å of each crystal in the slab changed the resistance by at most 0.5%. As a second code, SIESTA with TBtrans repeated 21 of our smaller general boundaries and faults in PBEsol, on the same structures and by the same formula. Of those, 9 had guests, and all were drawn at random. Our DFT code's whole resistance differed from SIESTA's by a median 0.9%, and by at most 19%.", "lab_check": "We found no usable measurement of what a known amount of an impurity adds to a boundary's resistance. On elemental metals' clean boundaries this method missed its lab check, as in earlier studies, since real polycrystals resisted up to several times as much. These energies haven't been compared with measurements.", "geometry": {"chosen": "At random, from the boundaries with unlike planes on the two sides that fit a small periodic cell, are turned by over 15° and lie over 10° from a symmetric one, leaving out those near Σ3 to Σ11. It stands for a general boundary, but isn't a draw from a real film's.", "lower grain": {"plane": "(3 -4 0)", "along_x": "[4 3 1]"}, "upper grain": {"plane": "(2 -11 10)", "along_x": "[5 0 -1]"}, "disorientation_deg": 52.2, "that_smallest_equivalent_rotation's_axis_from_the_boundary's_normal_deg": 90, "sigma": 75, "largest_strain_of_either_grain_in_the_plane_percent": 0.0, "r²SCAN_lattice_constants_A": [3.576, 3.576, 3.576]}, "guests_per_nm2": 1.04, "segregation_energy_eV": {"r²SCAN": -1.02, "PBEsol": -1.06, "RPBE": -0.74}, "resistance": {"r²SCAN": {"specific_resistance_fOhm_m2": 0.258, "conductance_per_fOhm_m2": 0.8972, "perfect_crystal's_ballistic_conductance_per_fOhm_m2": 1.17, "percent_of_channels_reflected": 23.2, "percent_that_must_reflect_for_want_of_a_channel_at_the_same_wavevector_of_this_cell": 3.0, "change_in_the_resistance_on_every_other_k_point_percent": -0.9}, "PBEsol": {"specific_resistance_fOhm_m2": 0.255, "conductance_per_fOhm_m2": 0.9003, "perfect_crystal's_ballistic_conductance_per_fOhm_m2": 1.17, "percent_of_channels_reflected": 23.0, "percent_that_must_reflect_for_want_of_a_channel_at_the_same_wavevector_of_this_cell": 3.0, "change_in_the_resistance_on_every_other_k_point_percent": -0.8}, "LAK": {"specific_resistance_fOhm_m2": 0.267, "conductance_per_fOhm_m2": 0.8896, "perfect_crystal's_ballistic_conductance_per_fOhm_m2": 1.17, "percent_of_channels_reflected": 23.7, "percent_that_must_reflect_for_want_of_a_channel_at_the_same_wavevector_of_this_cell": 3.0, "change_in_the_resistance_on_every_other_k_point_percent": -1.1}}, "its_range_across_methods_as_percent_of_their_mean": 4.3, "resistivity_that_one_such_boundary_across_a_line_every_10_nm_would_add_uOhm_cm": {"r²SCAN": 2.58, "PBEsol": 2.55, "LAK": 2.67}, "the_clean_boundary": {"r²SCAN_energy_J_m2": 0.93, "specific_resistance_fOhm_m2": {"r²SCAN": 0.196, "PBEsol": 0.195, "LAK": 0.202}}, "added_resistance": {"fOhm_m2": {"r²SCAN": 0.063, "PBEsol": 0.06, "LAK": 0.065}, "as_percent_of_the_clean": {"r²SCAN": 31.9, "PBEsol": 30.8, "LAK": 32.1}, "agreement": "Every method has the resistance rise.", "fOhm_m2_on_every_other_k_point": {"r²SCAN": 0.057, "PBEsol": 0.056, "LAK": 0.06}}, "the_boundary": {"about": "In r²SCAN, against the perfect crystal with as many atoms. An atom is disturbed if its dozen or so nearest neighbours lie, as a root mean square, over 0.25 Å from their places on either side. Those counts, the distances and the holes are of the host's atoms alone. A guest's neighbours reach to 1.25 times its shortest bond to another element, allowing for the atoms' sizes.", "guests": [{"height_over_the_boundary's_plane_A": 0.2, "neighbours_A": [["Cu", 2.02], ["Cu", 2.02], ["Cu", 2.03], ["Cu", 2.03], ["Cu", 2.07], ["Cu", 2.09], ["Cu", 2.12]], "Voronoi_volume_A3": 7.8, "Bader_charge_e": -1.03}], "the_guest_in_the_bulk": {"sort": "an added atom", "neighbours_A": [["Cu", 1.9], ["Cu", 1.91], ["Cu", 1.91], ["Cu", 1.91], ["Cu", 1.91], ["Cu", 1.91]], "Voronoi_volume_A3": 6.9, "Bader_charge_e": -1.01}, "farthest_that_a_host_atom_moved_A": 0.28, "with_the_guests": {"repeat's_area_A2": 95.9, "excess_volume_A3_per_A2": 0.27, "disturbed_atoms_per_nm2": 37.5, "thickness_of_their_layer_A": 6.0, "change_in_pairs_within_3.05_A_per_nm2": {"Cu–Cu": -16.7}, "shortest_distances_A": {"Cu–Cu": {"here": 2.31, "in_the_bulk": 2.53}}, "roomiest_hole's_distance_to_its_atoms_A": {"here": 2.03, "in_the_bulk": 1.79}}, "clean": {"repeat's_area_A2": 95.9, "excess_volume_A3_per_A2": 0.21, "disturbed_atoms_per_nm2": 38.6, "thickness_of_their_layer_A": 5.9, "change_in_pairs_within_3.05_A_per_nm2": {"Cu–Cu": -10.4}, "shortest_distances_A": {"Cu–Cu": {"here": 2.29, "in_the_bulk": 2.53}}, "roomiest_hole's_distance_to_its_atoms_A": {"here": 2.0, "in_the_bulk": 1.79}}}, "structure": {"repeat_in_the_plane_A": [[9.1162, 0.0, 0.0], [2.1037, 10.5187, 0.0]], "lower_crystal": {"fills_the_heights_below_A": -0.179, "vectors_A": [[0.7012, 3.5062, 0.0], [-8.415, 3.5062, 0.0], [-2.4544, 0.4909, 0.3576]], "atoms_A": [["Cu", 9.817, 3.506, 0.0]]}, "atoms_between_A": [["Cu", 0.695, 3.502, -0.01], ["Cu", 0.0, 0.0, 0.0], ["Cu", 1.408, 7.017, 0.01], ["Cu", 8.062, 7.505, 0.352], ["Cu", 6.654, 0.49, 0.37], ["Cu", 7.361, 3.999, 0.37], ["Cu", 5.609, 7.993, 0.708], ["Cu", 4.204, 0.979, 0.714], ["Cu", 4.91, 4.491, 0.724], ["Cu", 2.453, 4.982, 1.051], ["Cu", 1.751, 1.465, 1.062], ["Cu", 3.154, 8.488, 1.068], ["Cu", 8.398, 1.96, 1.429], ["Cu", 9.809, 8.977, 1.433], ["Cu", 9.12, 5.479, 1.436], ["Cu", 6.663, 5.968, 1.79], ["Cu", 5.955, 2.461, 1.8], ["Cu", 7.353, 9.457, 1.805], ["Cu", 4.204, 6.459, 2.129], ["Cu", 4.901, 9.941, 2.147], ["Cu", 3.51, 2.947, 2.154], ["Cu", 1.041, 3.434, 2.454], ["Cu", 2.434, 10.443, 2.484], ["Cu", 1.753, 6.955, 2.508], ["Cu", 8.413, 7.437, 2.856], ["Cu", 7.723, 3.953, 2.868], ["Cu", 6.982, 0.402, 2.884], ["Cu", 4.543, 0.898, 3.216], ["Cu", 5.947, 7.909, 3.23], ["Cu", 5.273, 4.445, 3.25], ["Cu", 2.798, 4.923, 3.519], ["Cu", 2.1, 1.38, 3.544], ["Cu", 3.487, 8.411, 3.579], ["Cu", 8.723, 1.882, 3.905], ["Cu", 9.494, 5.433, 3.945], ["Cu", 10.14, 8.901, 3.946], ["Cu", 6.306, 2.419, 4.268], ["Cu", 7.041, 5.929, 4.319], ["Cu", 7.668, 9.337, 4.342], ["Cu", 4.529, 6.385, 4.63], ["Cu", 3.885, 2.893, 4.668], ["Cu", 5.232, 9.838, 4.676], ["Cu", 1.369, 3.342, 4.869], ["Cu", 2.756, 10.375, 4.951], ["Cu", 2.104, 6.912, 5.072], ["Cu", 8.102, 3.928, 5.356], ["Cu", 8.765, 7.361, 5.38], ["Cu", 7.26, 0.307, 5.408], ["Cu", 4.852, 0.83, 5.646], ["Cu", 6.221, 7.75, 5.815], ["Cu", 5.722, 4.497, 5.818], ["Cu", 3.079, 4.797, 5.94], ["Cu", 2.456, 1.308, 6.013], ["Cu", 3.826, 8.361, 6.121], ["Cu", 8.993, 1.778, 6.38], ["Cu", 10.389, 8.897, 6.459], ["Cu", 9.862, 5.397, 6.516], ["Cu", 6.642, 2.336, 6.654], ["Cu", 7.888, 9.135, 6.923], ["Cu", 4.545, 6.247, 7.117], ["Cu", 1.59, 3.167, 7.218], ["Cu", 5.514, 9.851, 7.259], ["Cu", 4.342, 3.075, 7.263], ["Cu", 7.695, 6.329, 7.314], ["Cu", 3.106, 10.363, 7.376], ["Cu", 8.256, 3.856, 7.786], ["Cu", 2.282, 7.133, 7.8], ["Cu", 5.287, 0.732, 7.949], ["Cu", 7.705, 0.329, 8.125], ["Cu", 2.747, 4.821, 8.339], ["Cu", 5.931, 7.74, 8.363], ["C", 1.849, 9.129, 8.383], ["Cu", 2.946, 1.527, 8.475], ["Cu", 6.049, 4.957, 8.523], ["Cu", 9.236, 8.112, 8.724], ["Cu", 6.442, 2.576, 8.982], ["Cu", 9.588, 5.623, 9.004], ["Cu", 3.72, 8.752, 9.178], ["Cu", 0.877, 3.184, 9.44], ["Cu", 1.028, 0.74, 9.544], ["Cu", 4.136, 6.304, 9.564], ["Cu", 7.238, 9.358, 9.665], ["Cu", 4.316, 3.661, 9.773], ["Cu", 7.507, 6.692, 9.892], ["Cu", 4.71, 1.258, 10.122], ["Cu", 7.843, 4.225, 10.22], ["Cu", 10.588, 9.684, 10.284], ["Cu", 1.915, 7.205, 10.38], ["Cu", 8.165, 1.742, 10.41], ["Cu", 2.27, 4.778, 10.728], ["Cu", 5.048, 10.272, 10.759], ["Cu", 5.481, 7.84, 10.865], ["Cu", 2.576, 2.241, 10.906], ["Cu", 5.762, 5.269, 11.101], ["Cu", 8.866, 8.249, 11.315], ["Cu", 6.49, 0.251, 11.36], ["Cu", 6.104, 2.8, 11.407], ["Cu", 9.253, 5.784, 11.547], ["Cu", 3.321, 8.797, 11.796], ["Cu", 9.594, 3.293, 11.843], ["Cu", 0.813, 0.772, 11.923], ["Cu", 3.682, 6.329, 12.031], ["Cu", 3.989, 3.816, 12.279], ["Cu", 6.818, 9.349, 12.305], ["Cu", 4.34, 1.314, 12.459], ["Cu", 7.152, 6.82, 12.461], ["Cu", 7.501, 4.34, 12.732], ["Cu", 10.311, 9.801, 12.815], ["Cu", 7.846, 1.819, 12.893], ["Cu", 1.554, 7.334, 12.906], ["Cu", 1.889, 4.849, 13.191], ["Cu", 4.699, 10.348, 13.331], ["Cu", 2.231, 2.348, 13.382], ["Cu", 5.073, 7.864, 13.397], ["Cu", 5.399, 5.361, 13.628], ["Cu", 8.556, 8.362, 13.856], ["Cu", 5.744, 2.866, 13.861], ["Cu", 6.111, 0.35, 13.864], ["Cu", 8.907, 5.876, 14.072], ["Cu", 9.241, 3.375, 14.317], ["Cu", 2.96, 8.88, 14.336], ["Cu", 0.486, 0.868, 14.381], ["Cu", 3.303, 6.389, 14.53], ["Cu", 3.638, 3.893, 14.786], ["Cu", 6.46, 9.408, 14.833], ["Cu", 3.986, 1.397, 14.899], ["Cu", 6.808, 6.9, 14.982]], "upper_crystal": {"fills_the_heights_above_A": 15.108, "vectors_A": [[9.1162, 0.0, 0.0], [2.1037, 10.5187, 0.0], [0.3506, -2.5011, 0.1192]], "atoms_A": [["Cu", 6.801, 6.905, 15.048]]}}, "run_times": ["relaxations of the guest in the boundary's holes, on the learned potential PET-MAD (251 atoms): 736 s on 32 vCPUs (Intel Xeon).", "r²SCAN relaxation of the boundary with its guest, in our DFT code (251 atoms): 16 s on one H200.", "r²SCAN single points of the grains' perfect crystals, in our DFT code, 2 runs (1 atoms): 8 to 14 s each on one H200.", "r²SCAN relaxation of the clean boundary, in our DFT code (249 atoms): 11 s on one H200.", "relaxations of the guest in the perfect crystal's holes, on the learned potential PET-MAD (145 atoms): 98 s on 32 vCPUs (AMD EPYC).", "r²SCAN relaxation of the guest in the perfect crystal, in our DFT code, 2 runs (144 to 145 atoms): 13 to 19 s each on one H200.", "r²SCAN single point of the perfect supercell, in our DFT code (144 atoms): 45 s on 16 vCPUs (AMD EPYC).", "r²SCAN single point of the guest in the perfect crystal, in our DFT code (145 atoms): 86 s on one H200.", "r²SCAN single point of the perfect supercell, in our DFT code (144 atoms): 127 s on one H200.", "PBEsol relaxation of the bulk, in our DFT code (1 atoms): 6 s on 16 vCPUs (AMD EPYC).", "PBEsol single point of the guest in the perfect crystal, in our DFT code (145 atoms): 51 s on one H200.", "PBEsol single point of the perfect supercell, in our DFT code (144 atoms): 35 s on one H200.", "RPBE relaxation of the bulk, in our DFT code (1 atoms): 6 s on 16 vCPUs (AMD EPYC).", "RPBE single point of the guest in the perfect crystal, in our DFT code (145 atoms): 93 s on one H200.", "RPBE single point of the perfect supercell, in our DFT code (144 atoms): 41 s on one H200.", "r²SCAN single point of the bicrystal with its guests, in our DFT code (251 atoms): 119 s on one H200.", "PBEsol single point of the bicrystal with its guests, in our DFT code (251 atoms): 58 s on one H200.", "PBEsol single points of the grains' perfect crystals, in our DFT code (1 atoms): 14 s on one H200.", "RPBE single point of the bicrystal with its guests, in our DFT code (251 atoms): 52 s on one H100.", "RPBE single points of the grains' perfect crystals, in our DFT code (1 atoms): 12 s on one H200.", "r²SCAN single point of the bicrystal, in our DFT code (249 atoms): 128 s on one H200.", "PBEsol single point of the bicrystal, in our DFT code (249 atoms): 43 s on one H200.", "RPBE single point of the bicrystal, in our DFT code (249 atoms): 45 s on one H200.", "r²SCAN transmission in our DFT code, 2 runs (378 to 379 atoms): 236 to 252 s each on one H200.", "PBEsol transmission in our DFT code, 2 runs (378 to 379 atoms): 216 to 226 s each on one H200.", "LAK transmission in our DFT code, 2 runs (378 to 379 atoms): 264 to 268 s each on one H200.", "r²SCAN relaxation of the boundary with its guests taken out again, in our DFT code (249 atoms): 22 s on one H200."]}